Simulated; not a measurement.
{"formula": "CsBrF2", "space_group": "R-3m", "property": "Bader charges", "method": {"name": "r²SCAN, with Bader's analysis of the density", "program": "our DFT code", "known_error": "In our tests on over 100 crystals, our DFT code's and VASP's mean charges of an element differed by 0.01 e in the median, and by about 0.3 e at most, in perchlorates, where our DFT code's match a calculation with all the electrons."}, "notes": ["A Bader charge is not an oxidation state: in a salt it's usually smaller, and in an alloy it also counts how the atoms share the space.", "Our own script averages the atoms' charges, and gives any maximum of the density on a bond between two like atoms of a non-metal or metalloid to those atoms.", "The remaining notes are on the crystal's structure and ground state.", "The gap of a halide in r²SCAN is typically 25 to 35% too narrow, by our tests."], "caution": "The crystal's structure or ground state is in some doubt; see the notes after the results.", "structure": {"cell": {"a": 4.982, "c": 17.301}, "sites": [["Cs", "3a", 0, 0, 0], ["Br", "3b", 0, 0, 0.5], ["F", "6c", 0, 0, 0.3859]], "relaxed_in": "r²SCAN", "starting_structure": "a calculated one from the Open Quantum Materials Database"}, "values": {"mean_charges_e": {"Cs": 0.94, "Br": 0.39, "F": -0.66}, "mean_basin_volumes_Å3": {"Cs": 37.8, "Br": 36.8, "F": 16.5}}, "ground_state": {"method": "r²SCAN", "program": "our DFT code", "energy_above_hull_meV_per_atom": 10, "magnetic_order": "none"}, "notes_on_the_results": {"notes": ["The basins leave out 13% of the cell, where the density is under 0.001 electrons per bohr³.", "The remaining notes are on the crystal's structure and ground state.", "The crystal lies 10 meV per atom above another structure of this formula, one from our own calculations in space group R-3m too but with its atoms arranged differently."]}, "run_times": {"this_property": ["Our DFT code, r²SCAN single point with Bader charges (4 atoms, 320 k-points): 6 s on 4 vCPUs (Intel Xeon)."]}}